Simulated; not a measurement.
{"formula": "MgNi3Si2", "space_group": "P6/mmm", "property": "magnetic moments under pressure", "method": {"name": "r²SCAN, from cells of slightly less and more volume with the shape and atoms relaxed, at 0 K", "program": "dft", "known_error": "In our tests of r²SCAN on three strongly magnetic metals, the net moment's fall with pressure was within 12% of the measured one in two of them, but three times too small in YFe₂, and in 29 crystals whose d ln m/d ln V was 1 or more, another meta-GGA found no magnetic order in half, and typically differed by a factor of two in the rest."}, "caution": "The crystal's structure or ground state is in some doubt; see the notes after the results.", "structure": {"cell": {"a": 4.96, "c": 3.598}, "sites": [["Mg", "1a", 0, 0, 0], ["Ni", "3g", 0.5, 0, 0.5], ["Si", "2c", "1/3", "2/3", 0]], "relaxed_in": "r²SCAN", "starting_structure": "a calculated one from the Alexandria database"}, "values": {"log_moment_slope_with_log_volume": null, "hydrostatic_bulk_modulus_GPa": 155}, "ground_state": {"method": "r²SCAN", "program": "dft", "energy_above_hull_meV_per_atom": 34, "magnetic_order": "ferromagnetic", "kind_of_order_is_decided_in_this_method": false}, "notes_on_the_results": {"notes": ["With 2% less and more volume (steps of 0.02 in ln V), and the shape and atoms relaxed, in the same magnetic order, the pressure changes by +3.24 and −2.95 GPa, which is a bulk modulus of 155 GPa. Each 1% of volume changes a by 0.42% and c by 0.16%.", "The moments are too weak for a slope, at 0.050 μB per atom. From the squeezed cell to the stretched one, the integral of the spin density's size is 0.052, 0.050 and 0.047 μB per atom.", "The remaining notes are on the crystal's structure and ground state.", "Another structure of this formula, one from Alexandria in space group P6_3/mmc, lies 10 meV per atom below the crystal.", "The magnetic order is undecided, since the lowest states are too close to rank with confidence. DFT often gives a metal weak moments that the real one lacks, so this one's may not be real."]}, "run_times": {"this_property": ["r²SCAN relaxation in a fixed cell, 5 runs (6 atoms, 1,400 k-points, spin-polarised, 1 step): 6 to 9 s each on 16 vCPUs, summing to 37 s."]}}